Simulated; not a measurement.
{"formula": "Ag2GaAlO4", "space_group": "P-3m1", "property": "band gap", "method": {"name": "HSE06, without phonons or spin–orbit coupling, but for the values that name the coupling", "program": "dft", "known_error": "In our tests on 80 compounds of Cu or Ag, HSE06 missed the measured gap by 0.35 eV on average, and was usually too narrow."}, "notes": ["HSE06's band edges were sought on its k-mesh, at points where the ground state's bands lie at or near their edges, and where its own levels pointed to a narrower gap. So a place that symmetry doesn't fix is usually taken from those bands, and is only rough.", "Coordinates of k are in the reciprocal axes of the conventional cell."], "structure": {"cell": {"a": 2.931, "c": 12.348}, "sites": [["Ag", "2d", "1/3", "2/3", 0.253], ["Ga", "1a", 0, 0, 0], ["Al", "1b", 0, 0, 0.5], ["O", "2d", "1/3", "2/3", 0.0827], ["O", "2d", "1/3", "2/3", 0.4238]], "relaxed_in": "r²SCAN", "starting_structure": "a calculated one from the Open Quantum Materials Database"}, "values": {"band_gap_eV": 2.42, "gap_type": "indirect", "valence_top_at": "M", "conduction_bottom_at": "Γ", "least_direct_gap_eV": 3.79, "least_direct_gap_at": "near k = (0.02, 0, 0.06)", "band_gap_with_spin_orbit_eV": 2.42}, "ground_state": {"method": "r²SCAN", "program": "dft", "energy_above_hull_meV_per_atom": 8, "band_gap_eV": 1.49, "magnetic_order": "none"}, "notes_on_the_results": {"notes": ["Spin–orbit coupling doesn't change the gap in r²SCAN on this structure, and so is taken not to change HSE06's."]}, "run_times": {"this_property": ["HSE06 single point with band energies (8 atoms, 225 k-points, bands at 3 k-points): 28 s on 16 vCPUs (AMD EPYC).", "r²SCAN+SOC single point with band energies (8 atoms, 128 k-points, with a search for the band edges): 21 s on 16 vCPUs (AMD EPYC).", "Together these used 13 vCPU-minutes.", "Of these, the runs added for a study of the band edges with spin–orbit coupling used 5.6 vCPU-minutes."]}}